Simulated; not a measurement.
{"formula": "Pd2Pt4Sn", "space_group": "P1", "property": "electric field gradients and quadrupole couplings", "method": {"name": "r²SCAN", "program": "our DFT code", "known_error": "These runs use's own PAW data, which differ from the ground state's."}, "notes": ["The gradients are for atoms at rest. Vzz is the tensor's principal value of largest size. A coupling is the size of eQVzz/h, for the isotope's tabulated quadrupole moment Q (Stone, IAEA, INDC(NDS)-0833, 2021). A site's number counts its element's sites in the structure's order.", "Spin–orbit coupling is left out, which can move the gradients at and beside Pt and Sn. In our tests it moved some heavy elements' by next to nothing, and Bi's in Bi₂Se₃ by over half."], "caution": "Some of these results are doubtful; see the notes after them.", "values": {"sites": {"Pd1": {"Vzz_1e21_V_per_m2": -3.21, "asymmetry": 0.15, "isotope": "105Pd", "quadrupole_coupling_size_MHz": 51.2, "highest_NQR_line_MHz": 15.3}, "Pd2": {"Vzz_1e21_V_per_m2": 3.99, "asymmetry": 0.42, "isotope": "105Pd", "quadrupole_coupling_size_MHz": 63.6, "highest_NQR_line_MHz": 18.5}, "Pd3": {"Vzz_1e21_V_per_m2": -4.28, "asymmetry": 0.45, "isotope": "105Pd", "quadrupole_coupling_size_MHz": 68.3, "highest_NQR_line_MHz": 19.7}, "Pd4": {"Vzz_1e21_V_per_m2": 3.4, "asymmetry": 0.24, "isotope": "105Pd", "quadrupole_coupling_size_MHz": 54.3, "highest_NQR_line_MHz": 16.1}, "Pt1": {"Vzz_1e21_V_per_m2": -6.73, "asymmetry": 0.24, "Vzz_axis": "at 40° to its shortest bond (to Pt)"}, "Pt2": {"Vzz_1e21_V_per_m2": -7.17, "asymmetry": 0.31, "Vzz_axis": "at 88° to its shortest bond (to Pt)"}, "Pt3": {"Vzz_1e21_V_per_m2": -7.97, "asymmetry": 0.45, "Vzz_axis": "at 79° to its shortest bond (to Sn)"}, "Pt4": {"Vzz_1e21_V_per_m2": 5.82, "asymmetry": 0.58, "Vzz_axis": "at 38° to its shortest bond (to Sn)"}, "Pt5": {"Vzz_1e21_V_per_m2": -5.6, "asymmetry": 0.43, "Vzz_axis": "towards a neighbouring Pd"}, "Pt6": {"Vzz_1e21_V_per_m2": -8.28, "asymmetry": 0.91, "Vzz_axis": "at 34° to its shortest bond (to Pt)"}, "Pt7": {"Vzz_1e21_V_per_m2": 6.16, "asymmetry": 0.39, "Vzz_axis": "along its bonds to Pd and Sn"}, "Pt8": {"Vzz_1e21_V_per_m2": -8.52, "asymmetry": 0.59, "Vzz_axis": "at 55° to its shortest bond (to Pt)"}, "Sn1": {"Vzz_1e21_V_per_m2": 4.38, "asymmetry": 0.39}, "Sn2": {"Vzz_1e21_V_per_m2": 4.6, "asymmetry": 0.78}}}, "structure": {"cell": {"a": 5.488, "b": 6.663, "c": 7.316, "alpha": 63.34, "beta": 69.04, "gamma": 73.87}, "sites": [["Pd", "1a", 0, 0, 0], ["Pd", "1a", 0.0873, 0.377, 0.0377], ["Pd", "1a", 0.3743, 0.5239, 0.6092], ["Pd", "1a", 0.8576, 0.4266, 0.7198], ["Pt", "1a", 0.147, 0.5689, 0.2923], ["Pt", "1a", 0.2903, 0.1403, 0.5745], ["Pt", "1a", 0.5149, 0.093, 0.8926], ["Pt", "1a", 0.5751, 0.2864, 0.1444], ["Pt", "1a", 0.6667, 0.6573, 0.1856], ["Pt", "1a", 0.7228, 0.8551, 0.4307], ["Pt", "1a", 0.8037, 0.2372, 0.4653], ["Pt", "1a", 0.9415, 0.8115, 0.7482], ["Sn", "1a", 0.2373, 0.9514, 0.3169], ["Sn", "1a", 0.4271, 0.709, 0.863]], "relaxed_in": "r²SCAN", "starting_structure": "a calculated one from the Alexandria database"}, "ground_state": {"method": "r²SCAN", "program": "our DFT code", "energy_above_hull_meV_per_atom": 62, "magnetic_order": "none"}, "notes_on_the_results": {"notes": ["By Löwdin's projections in our DFT code, Pt3's d orbitals hold 9.06 electrons, and dxy + dx²−y² − (dxz + dyz)/2 − dz² is −0.05, with z along the axis of Vzz; Pt6's d orbitals hold 9.06 electrons, and dxy + dx²−y² − (dxz + dyz)/2 − dz² is +0.03, with z along the axis of Vzz; Pt8's d orbitals hold 9.07 electrons, and dxy + dx²−y² − (dxz + dyz)/2 − dz² is −0.02, with z along the axis of Vzz. These counts move charge from anions to cations, so they compare only between sites with like neighbours, and to about 0.03 electron. A positive imbalance makes Vzz more positive, but uneven p orbitals, which aren't counted, often outweigh it.", "The gradient at Pd1, Pd2, Pd3, Pd4, Pt1, Pt2, Pt3, Pt4, Pt5, Pt6, Pt7 and Pt8 is what is left of large parts that cancel. In our repeats of gradients over 0.3 × 10²¹ V/m² that passed our other checks, our DFT code's and VASP's sizes differed by over a quarter at 3 of 36 sites of Pd.", "At Pd1, Pd2, Pd3, Pd4, Sn1 and Sn2, a coarser mesh of k-points may change the gradient by up to a quarter, or by 0.04 × 10²¹ V/m² where it is small.", "We haven't compared a gradient at Pt1, Pt2, Pt3, Pt4, Pt5, Pt6, Pt7 and Pt8 with measurement, so the known error doesn't cover it.", "Where the asymmetry is near 1, Vzz's sign and axis say little."]}, "run_times": {"this_property": ["Our DFT code, r²SCAN single point with electric field gradients (14 atoms, 972 k-points): 3.6 min on 16 vCPUs (Intel Xeon).", "Our DFT code, r²SCAN single point with electric field gradients on a coarser k-mesh as a check (14 atoms, 441 k-points): 2.0 min on 16 vCPUs (Intel Xeon).", "Our DFT code, r²SCAN single point (14 atoms, 441 k-points): 2.8 min on 16 vCPUs (Intel Xeon).", "Together these used 2.3 vCPU-hours."]}}